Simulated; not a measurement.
{"formula": "Ni2Rh4Sn2B", "space_group": "I4/mmm", "property": "vacancy", "of": {"defect": "B vacancy", "charge": 0}, "method": {"name": "r²SCAN supercell, relaxed in a fixed cell", "program": "dft", "known_error": "In 25 pure metals the vacancy's energy was 0.3 eV from the measured one on average and up to 1.1 eV off; no alloy or metallic compound was checked, and of magnetic compounds only two oxides, whose O vacancies were 0.3 and 0.9 eV too high."}, "notes": ["It is in a ferromagnetic supercell of 54 atoms that repeats every 9.5 Å.", "In the compound the chemical potential of B is at most its element's, and wherever it is lower, the vacancy costs less by as much.", "The values leave out spin–orbit coupling."], "caution": "The crystal's structure or ground state is in some doubt; see the notes after the results.", "values": {"formation_energy_with_its_atom_put_in_its_element_eV": 1.64, "the_same_with_no_atom_moved_eV": 1.87, "element_as": "α-rhombohedral B (space group R-3m)", "change_of_net_moment_muB": 2.6}, "structure": {"cell": {"a": 5.669, "c": 7.611}, "sites": [["Ni", "4e", 0, 0, 0.2592], ["Rh", "8h", 0.2547, 0.2547, 0], ["Sn", "4d", 0, 0.5, 0.25], ["B", "2a", 0, 0, 0]], "relaxed_in": "r²SCAN", "starting_structure": "a calculated one from the Alexandria database"}, "ground_state": {"method": "r²SCAN", "program": "dft", "energy_above_hull_meV_per_atom": 9, "magnetic_order": "ferromagnetic", "kind_of_order_is_decided_in_this_method": false}, "notes_on_the_results": {"notes": ["Relaxing moves the nearest atoms: 2 Ni by 0.10 Å inwards; 4 Rh by 0.05 Å inwards.", "A learned potential (PET-OMat) gave DFT its first guess, and found no other low minimum by pushing the atoms around this vacancy.", "The remaining notes are on the crystal's structure and ground state.", "The magnetic order is undecided, since the lowest states are too close to rank with confidence. DFT often gives a metal weak moments that the real one lacks, so this one's may not be real."]}, "run_times": {"this_property": ["The learned potential PET-OMat, relaxations of a supercell with a vacancy (53 atoms, 1 defect position): 16 s on 16 vCPUs (AMD EPYC).", "r²SCAN relaxation in a fixed cell, 2 runs (3×3×3 k-mesh, spin-polarised, 4 steps): 55 s (53 atoms) and 81 s (54 atoms) on 16 vCPUs.", "r²SCAN single point, 3 runs (spin-polarised): from 57 s (9 atoms, 1,152 k-points) to 2.8 min (53 atoms, 192 k-points) on 16 vCPUs, summing to 4.8 min.", "r²SCAN single point (9 atoms, 162 k-points, spin-polarised): 30 s on 4 vCPUs (Intel Xeon).", "Together these used 2.0 vCPU-hours.", "Its runs, timed or not, include those on the perfect crystal, but not any shared ones behind its element's energy."]}}